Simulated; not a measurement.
{"series": "A metal's adatom takes a ligand from the terrace and desorbs (the metal and its face: Ru on Ru(0001); the atoms of that element that it already has: 3; its other ligands, which are O atoms: 0; the atoms of that element on the cell's terrace: 1)", "what_changes": "the element that it takes", "about": "These values are gathered from the members' own records, and the series may have further members that aren't given here. A pair of members is compared in the methods that have both. The methods disagree on it if two put it in opposite orders, each by more than any stated margin, and it's otherwise too close to tell if one is within that margin. Signs are counted likewise. A percentage is null where the mean size is within the margin. Agreement between methods doesn't show that they're right.", "quantities": [{"quantity": "the barrier to the ligand's uptake, from the lowest earlier minimum, in eV", "methods_and_checks": ["Plane-wave PAW DFT on slabs in the DFT code, with no zero-point terms. A learned potential proposed the structures, r²SCAN+rVV10 converged them, and any other method is a single point on those. This sort of step hasn't been checked against measurements. In a related check of 14 measured bonds of H, O, Cl and I atoms to metals, r²SCAN+rVV10 overbound by a mean 12% (28% in the four with a halogen), where RPBE erred by 5%. RPBE has no dispersion term, so can put a state that dispersion binds, as it does a large adsorbed molecule, far too high. The methods' agreement is therefore also counted without it. Each member's path starts from just one arrangement. So a difference of several tenths of an eV, or as much as a barrier itself, may only reflect the side from which the ligand comes, or a missed path."], "members": [{"member": "O", "note": "Its own record lists a doubt. Its saddle is very loose, or another motion's. It counts from a form of the surface 0.29 eV below the prepared one. One of its adsorbed product's ligands still sits in a hollow of the terrace. The barrier's saddle is that of the approach across the terrace, with the new bond's atoms still 3.5 Å apart. The barrier counts from before a move of 4.1 Å to the path's start, whose own saddle wasn't located. ", "r²SCAN+rVV10": 1.27, "rev-vdW-DF2": 1.14, "RPBE": 1.44}, {"member": "F", "note": "Its own record lists a doubt. The barrier counts from before a move of 4.7 Å to the path's start, whose own saddle wasn't located. Its path ends 0.19 eV above the lowest adsorbed product found. ", "r²SCAN+rVV10": 0.69, "rev-vdW-DF2": 0.69, "RPBE": 0.65}, {"member": "Cl", "note": "No path was found. It counts from a form of the surface 0.40 eV below the prepared one."}], "agreement": {"margin": 0.03, "all methods but RPBE": {"on_each_member's_sign": {"agree": 2, "disagree": 0}, "on_each_pair's_order": {"agree": 1, "disagree": 0}}, "all methods": {"on_each_member's_sign": {"agree": 2, "disagree": 0}, "on_each_pair's_order": {"agree": 1, "disagree": 0}}, "rev-vdW-DF2 against r²SCAN+rVV10": {"on_each_member's_sign": {"agree": 2, "disagree": 0}, "on_each_pair's_order": {"agree": 1, "disagree": 0}, "mean_difference": -0.065, "mean_absolute_difference_as_percent_of_the_mean_size": 6.6, "mean_absolute_difference_in_changes_between_members_as_percent_of_their_mean_size": 22.4}, "RPBE against r²SCAN+rVV10": {"on_each_member's_sign": {"agree": 2, "disagree": 0}, "on_each_pair's_order": {"agree": 1, "disagree": 0}, "mean_difference": 0.065, "mean_absolute_difference_as_percent_of_the_mean_size": 10.7, "mean_absolute_difference_in_changes_between_members_as_percent_of_their_mean_size": 36.2}}}, {"quantity": "the reaction energy of the ligand's uptake, to the lowest adsorbed product found, in eV", "methods_and_checks": ["Plane-wave PAW DFT on slabs in the DFT code, with no zero-point terms. A learned potential proposed the structures, r²SCAN+rVV10 converged them, and any other method is a single point on those. This sort of step hasn't been checked against measurements. In a related check of 14 measured bonds of H, O, Cl and I atoms to metals, r²SCAN+rVV10 overbound by a mean 12% (28% in the four with a halogen), where RPBE erred by 5%. RPBE has no dispersion term, so can put a state that dispersion binds, as it does a large adsorbed molecule, far too high. The methods' agreement is therefore also counted without it."], "members": [{"member": "O", "note": "Its own record lists a doubt. It counts from a form of the surface 0.29 eV below the prepared one. One of its adsorbed product's ligands still sits in a hollow of the terrace.", "r²SCAN+rVV10": 1.17, "rev-vdW-DF2": 1.14, "RPBE": 1.45}, {"member": "F", "note": "Its own record lists a doubt. r²SCAN+rVV10 chose that product, and in RPBE the path's end is lower.", "r²SCAN+rVV10": 0.37, "rev-vdW-DF2": 0.52}, {"member": "Cl", "note": "Its own record lists a doubt. It counts from a form of the surface 0.40 eV below the prepared one.", "r²SCAN+rVV10": 0.19, "rev-vdW-DF2": 0.12, "RPBE": 0.19}]}, {"quantity": "the desorption energy of the lowest adsorbed product found, in eV", "methods_and_checks": ["Plane-wave PAW DFT on slabs in the DFT code, with no zero-point terms. A learned potential proposed the structures, r²SCAN+rVV10 converged them, and any other method is a single point on those. This sort of step hasn't been checked against measurements. In a related check of 14 measured bonds of H, O, Cl and I atoms to metals, r²SCAN+rVV10 overbound by a mean 12% (28% in the four with a halogen), where RPBE erred by 5%. RPBE has no dispersion term, so can put a state that dispersion binds, as it does a large adsorbed molecule, far too high. The methods' agreement is therefore also counted without it."], "members": [{"member": "O", "note": "Its own record lists a doubt. One of its adsorbed product's ligands still sits in a hollow of the terrace.", "r²SCAN+rVV10": 5.35, "rev-vdW-DF2": 4.55, "RPBE": 2.5}, {"member": "F", "note": "Its own record lists a doubt. r²SCAN+rVV10 chose that product, and in RPBE the path's end is lower.", "r²SCAN+rVV10": 4.24, "rev-vdW-DF2": 4.02, "RPBE": 2.33}, {"member": "Cl", "note": "Its own record lists a doubt.", "r²SCAN+rVV10": 6.67, "rev-vdW-DF2": 6.35, "RPBE": 3.98}], "agreement": {"margin": 0.03, "all methods but RPBE": {"on_each_member's_sign": {"agree": 3, "disagree": 0}, "on_each_pair's_order": {"agree": 3, "disagree": 0}}, "all methods": {"on_each_member's_sign": {"agree": 3, "disagree": 0}, "on_each_pair's_order": {"agree": 3, "disagree": 0}}, "rev-vdW-DF2 against r²SCAN+rVV10": {"on_each_member's_sign": {"agree": 3, "disagree": 0}, "on_each_pair's_order": {"agree": 3, "disagree": 0}, "mean_difference": -0.447, "mean_absolute_difference_as_percent_of_the_mean_size": 8.2, "mean_absolute_difference_in_changes_between_members_as_percent_of_their_mean_size": 23.9}, "RPBE against r²SCAN+rVV10": {"on_each_member's_sign": {"agree": 3, "disagree": 0}, "on_each_pair's_order": {"agree": 3, "disagree": 0}, "mean_difference": -2.48, "mean_absolute_difference_as_percent_of_the_mean_size": 45.8, "mean_absolute_difference_in_changes_between_members_as_percent_of_their_mean_size": 38.7}}}, {"quantity": "the reaction energy, to the product in the gas, in eV", "methods_and_checks": ["Plane-wave PAW DFT on slabs in the DFT code, with no zero-point terms. A learned potential proposed the structures, r²SCAN+rVV10 converged them, and any other method is a single point on those. This sort of step hasn't been checked against measurements. In a related check of 14 measured bonds of H, O, Cl and I atoms to metals, r²SCAN+rVV10 overbound by a mean 12% (28% in the four with a halogen), where RPBE erred by 5%. RPBE has no dispersion term, so can put a state that dispersion binds, as it does a large adsorbed molecule, far too high. The methods' agreement is therefore also counted without it."], "members": [{"member": "O", "note": "Its own record lists a doubt. It counts from a form of the surface 0.29 eV below the prepared one. One of its adsorbed product's ligands still sits in a hollow of the terrace.", "r²SCAN+rVV10": 6.51, "rev-vdW-DF2": 5.68, "RPBE": 3.95}, {"member": "F", "note": "Its own record lists a doubt.", "r²SCAN+rVV10": 4.61, "rev-vdW-DF2": 4.53, "RPBE": 2.97}, {"member": "Cl", "note": "Its own record lists a doubt. It counts from a form of the surface 0.40 eV below the prepared one.", "r²SCAN+rVV10": 6.85, "rev-vdW-DF2": 6.46, "RPBE": 4.18}], "agreement": {"margin": 0.03, "all methods but RPBE": {"on_each_member's_sign": {"agree": 3, "disagree": 0}, "on_each_pair's_order": {"agree": 3, "disagree": 0}}, "all methods": {"on_each_member's_sign": {"agree": 3, "disagree": 0}, "on_each_pair's_order": {"agree": 3, "disagree": 0}}, "rev-vdW-DF2 against r²SCAN+rVV10": {"on_each_member's_sign": {"agree": 3, "disagree": 0}, "on_each_pair's_order": {"agree": 3, "disagree": 0}, "mean_difference": -0.433, "mean_absolute_difference_as_percent_of_the_mean_size": 7.2, "mean_absolute_difference_in_changes_between_members_as_percent_of_their_mean_size": 33.5}, "RPBE against r²SCAN+rVV10": {"on_each_member's_sign": {"agree": 3, "disagree": 0}, "on_each_pair's_order": {"agree": 3, "disagree": 0}, "mean_difference": -2.29, "mean_absolute_difference_as_percent_of_the_mean_size": 38.2, "mean_absolute_difference_in_changes_between_members_as_percent_of_their_mean_size": 46.0}}}]}